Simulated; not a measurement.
{"formula": "NaOsO3", "space_group": "Pnma", "property": "relaxed structure and ground state", "method": {"name": "rVV10", "program": "VASP 6.6.1", "in_general": "The crystal is relaxed with density functional theory in VASP, a plane-wave PAW code, using rVV10, a nonlocal van der Waals functional, with spin. DFT starts from a learned potential's guess (PET-MAD or PET-OMat) where that lies near the starting structure, and from the starting structure too where the guess goes far. A few collinear magnetic orders are tried wherever a moment survives, and the relaxation keeps the starting symmetry unless such an order lowers it. All this is at 0 K, for perfectly ordered crystals, without zero-point energy, spin–orbit coupling or a Hubbard U. VASP gives the energies, forces and stresses, and our own optimiser moves the atoms and the cell, with the stress corrected for the finite cutoff."}, "structure": {"cell": {"a": 5.442, "b": 7.646, "c": 5.373}, "sites": [["Na", "4c", 0.0415, 0.25, 0.4898], ["Os", "4a", 0, 0, 0], ["O", "4c", 0.4861, 0.25, 0.5899], ["O", "8d", 0.2053, 0.5455, 0.7036]], "relaxed_in": "rVV10", "starting_structure": "a calculated one from the Materials Project", "before_relaxation": {"space_group": "Pnma", "cell": {"a": 5.4, "b": 7.564, "c": 5.301}, "sites": [["Na", "4c", 0.0426, 0.25, 0.4888], ["Os", "4a", 0, 0, 0], ["O", "4c", 0.4769, 0.25, 0.5874], ["O", "8d", 0.2069, 0.5451, 0.7044]]}}, "values": {"volume_Å3_per_atom": 11.18, "density_g_per_cm3": 7.76, "formation_energy_eV_per_atom": -1.462, "band_gap_eV": 0.16, "least_direct_gap_eV": 0.27, "magnetic_order": "antiferromagnetic", "net_spin_moment_μB_per_formula_unit": 0.0, "largest_atomic_spin_moment_μB": 0.83}, "notes_on_the_results": {"notes": ["Relaxed NaOsO₃: space group Pnma, 20 atoms in the primitive cell, 11.18 Å³ per atom, 7.76 g/cm³", "Neighbours: Na has 8 O at 2.28 to 2.69 Å [2 more O at 3.07 to 3.13 Å]. Os has 6 O (4 at 1.97 and 2 at 1.98 Å) [OsO₆ octahedron]. O1 has 2 Os at 1.97 Å (151° apart) and 2 Na at 2.28 and 2.48 Å. O2 has 2 Os at 1.97 and 1.98 Å (151° apart) and 3 Na (1 at 2.31, 1 at 2.59 and 1 at 2.69 Å). The shortest Na–Os distance is 3.14 Å, Na–Na 3.75 Å and Os–Os 3.82 Å.", "Formation energy: −1.462 eV per atom, from bcc Na (space group Im-3m), hcp Os (space group P6_3/mmc) and O₂ molecules.", "Magnetism: antiferromagnetic, with no net moment. Spins are opposed in all of the Os–Os pairs at 3.82 Å and in none at 5.37 Å. The spins form alternating (110) layers, 2.2 Å apart. The pairs that O bridges at over 140° are Os–O–Os at 3.82 Å (151°), all opposed. The moments within atomic spheres, whose radii are about 0.4 of each atom's shortest bond and so grow with it, are Os ±0.83 μB.", "This is the lowest state found from 19 collinear starts. On the structure relaxed from parallel spins, rougher runs with fewer k-points give the states these energies in meV per Os, by the share of Os–Os pairs that are opposed: this order (all at 3.82 Å, none at 5.36 Å and none at 5.44 Å), −84; 5/6 at 3.82 Å, none at 5.36 Å and none at 5.44 Å, −37; 2/3 at 3.82 Å, all at 5.36 Å and all at 5.44 Å (0.6 μB on Os), −26; 2/3 at 3.82 Å, none at 5.36 Å and none at 5.44 Å (0.6 μB on Os), −23; parallel (0.2 μB on Os), 0. With each relaxed and with the full k-points, this state lies 87 meV per Os below the state without moments. The list leaves out further states, from −21 up.", "Band gap (rVV10): 0.16 eV, indirect, from a point near k = (0, 0.33, 0.25) to a point near k = (0.26, 0.03, 0.26). The least direct gap is 0.27 eV, at a point near k = (0.25, 0.07, 0.25). Here k is in the reciprocal axes of the conventional cell."]}, "run_times": {"this_calculation": ["VASP, rVV10 single point, 25 runs: from 47 s (20 atoms, 72 k-points, light settings) to 25 min (20 atoms, 216 k-points, spin-polarised) on 32 vCPUs, summing to 2.6 h.", "The learned potential PET-OMat, finite-difference Hessian to precondition DFT's relaxation, 7 runs: from 8 s to 15 s (both of those: 20 atoms) on 4 vCPUs, summing to 71 s.", "VASP, rVV10 relaxation, 7 runs: from 3.0 min (20 atoms, 54 k-points, spin-polarised, 3 steps) to 30 min (20 atoms, 96 k-points, spin-polarised, 5 steps) on 32 vCPUs, summing to 1.7 h.", "VASP, rVV10 single point with band energies (20 atoms, 96 k-points, bands at 407 k-points, spin-polarised): 14 min on 32 vCPUs (Intel Xeon).", "Together these used 147 vCPU-hours."]}}